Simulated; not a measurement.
{"formula": "InAsSe3S", "space_group": "P1", "property": "relaxed structure and formation energy", "method": {"name": "r²SCAN+rVV10", "program": "dft"}, "notes": ["A learned potential took the relaxation's first steps, and DFT finished it. No distortion of lower symmetry was looked for, except any that an order of spins or orbitals brings, so the crystal may be unstable against one.", "The hull is built from a list of measured and predicted phases of these elements, in the same method. Most of those were relaxed by a learned potential and then loosely by DFT, which in a few left the potential's cell as it was.", "A label such as Se1 counts that element's sites, in the structure's order.", "The formation energy is relative to fcc In, grey As, trigonal Se and orthorhombic S₈.", "Our list of phases has no other structure of this formula, so none was compared.", "The gap in r²SCAN+rVV10 is typically 20 to 30% too narrow, by our tests."], "values": {"formation_energy_eV_per_atom": -0.269, "energy_above_hull_meV_per_atom": 96, "cohesive_energy_eV_per_atom": 3.08, "band_gap_eV": 1.33, "gap_is_direct": false, "least_direct_gap_eV": 1.84, "density_g_per_cm3": 4.56, "volume_Å3_per_atom": 27.81, "magnetic_order": "none", "dimensions_of_bonding": 3, "is_polar": true, "nearest_neighbours_Å": {"As–S": 2.18, "As–Se": 2.33, "In–S": 2.5}, "neighbours": {"In": "1 S at 2.50 Å and 3 Se (2 at 2.60 and 1 at 2.61 Å) [InSSe₃ tetrahedron, angles 100 to 126°]", "As": "1 S at 2.18 Å and 3 Se (2 at 2.33 and 1 at 2.34 Å) [AsSSe₃ tetrahedron, angles 106 to 115°]", "Se1": "1 As at 2.33 Å and 1 In at 2.60 Å (As–Se–In 103°)", "Se2": "1 As at 2.34 Å and 1 In at 2.61 Å (As–Se–In 102°)", "Se3": "1 As at 2.33 Å and 1 In at 2.60 Å (As–Se–In 101°)", "S": "1 As at 2.18 Å and 1 In at 2.50 Å (As–S–In 105°)"}, "lowest_mixture_of_other_formulas": [{"formula": "As2Se3", "space_group": "P2_1/c", "share_of_atoms": 0.417, "formation_energy_eV_per_atom": -0.137, "structure_is_from": "the Materials Project"}, {"formula": "In2S3", "space_group": "I4_1/amd", "share_of_atoms": 0.278, "formation_energy_eV_per_atom": -0.772, "structure_is_from": "the Materials Project"}, {"formula": "Se", "share_of_atoms": 0.167}, {"formula": "In2Se3", "space_group": "I4_1/amd", "share_of_atoms": 0.139, "formation_energy_eV_per_atom": -0.674, "structure_is_by_analogy": true}], "energy_above_that_mixture_meV_per_atom": 96}, "structure": {"cell": {"a": 5.827, "b": 5.88, "c": 6.371, "alpha": 117.74, "beta": 116.73, "gamma": 89.52}, "sites": [["In", "1a", 0, 0, 0], ["As", "1a", 0.757, 0.2529, 0.4951], ["Se", "1a", 0.1447, 0.1709, 0.7561], ["Se", "1a", 0.4249, 0.8593, 0.2346], ["Se", "1a", 0.6156, 0.5863, 0.7544], ["S", "1a", 0.8446, 0.373, 0.2566]], "relaxed_in": "r²SCAN+rVV10", "before_relaxation": {"source": "a calculated one from the Open Quantum Materials Database", "space_group": "P1", "cell": {"a": 6.044, "b": 6.133, "c": 6.453, "alpha": 118.27, "beta": 116.8, "gamma": 90.02}, "sites": [["In", "1a", 0, 0, 0], ["As", "1a", 0.7558, 0.2517, 0.4951], ["Se", "1a", 0.1337, 0.171, 0.7548], ["Se", "1a", 0.419, 0.8712, 0.2378], ["Se", "1a", 0.6271, 0.5881, 0.7567], ["S", "1a", 0.8372, 0.3565, 0.2479]]}}, "notes_on_the_results": {"notes": ["Through its 3 Se and 1 S, In shares corners with 4 As. Through its 3 Se and 1 S, As shares corners with 4 In.", "No moments survive from a start with parallel spins.", "The band gap is indirect, from the zone-boundary point k = (0.5, 0.5, −0.5) to the zone-boundary point k = (0, 0, 0.5). The least direct gap lies at the zone-boundary point k = (0.5, 0.5, −0.5). Here k is in the reciprocal axes of the conventional cell."], "on_the_method": {"known_error": "On compounds with a large volume per atom in our tests, it missed measured formation enthalpies by 0.06 eV per atom and volumes by 1.7% on average. Its competing phases and elements may have used any of our builds. Put on one zero, their energies agreed within 0.13 meV per atom in nine of ten, but about one magnetic run in fifty ended in another state."}}, "run_times": {"relaxation_and_ground_state": ["The learned potential PET-MAD, first guess at the structure, which DFT may not use (6 atoms): 12 s on 4 vCPUs (AMD EPYC).", "r²SCAN+rVV10 single point (6 atoms, 4×4×4 k-mesh, spin-polarised): 19 s on 4 vCPUs (AMD EPYC).", "r²SCAN+rVV10 single point (6 atoms, 294 k-points): 12 s on 16 vCPUs (AMD EPYC).", "r²SCAN+rVV10 relaxation (6 atoms, 4×4×4 k-mesh, 8 steps): 15 s on 16 vCPUs (AMD EPYC).", "r²SCAN+rVV10 single point with band energies (6 atoms, 4×4×4 k-mesh, bands at 228 k-points): 17 s on 16 vCPUs (AMD EPYC).", "r²SCAN+rVV10 single point with band energies, 2 runs (6 atoms, 4×4×4 k-mesh): 13 s (bands at 15 k-points) and 16 s (bands at 66 k-points) on 4 vCPUs (AMD EPYC).", "Together these used 16 vCPU-minutes."]}}